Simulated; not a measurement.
{"formula": "C8H7ClO3", "space_group": "P2_1", "property": "refractive index and optical absorption", "method": {"name": "r²SCAN+rVV10 by independent particles, moved to HSE06's gap, without excitons, local fields, phonons or spin–orbit coupling", "program": "dft", "known_error": "In our tests on three crystals of molecules or rare-gas atoms the refractive index was 6 to 9% too high, partly because their relaxed cells are denser than the measured ones."}, "notes": ["Local fields, which are strong in a molecule or a molecular ion, would lower the index most along its bonds, and can halve the birefringence, though they hardly changed a carbonate's.", "The onsets rest on HSE06's gap, which is too narrow in such crystals, and leave out excitons, which lower a real edge and so take back much of that error, or reverse it. In our two tests, that gap lay 0.3 and 0.4 eV above the measured edge of absorption.", "Coordinates of k are in the reciprocal axes of the conventional cell.", "The remaining notes are on the crystal's structure and ground state.", "In a crystal of molecules, the gap in r²SCAN+rVV10 was typically 35 to 45% narrower than by G₀W₀ in our tests."], "structure": {"cell": {"a": 7.918, "b": 7.4, "c": 13.789, "beta": 106.46}, "sites": [["C", "2a", 0.0447, 0, 0.4325], ["C", "2a", 0.0722, 0.5317, 0.8333], ["C", "2a", 0.0827, 0.6614, 0.9075], ["C", "2a", 0.0975, 0.4358, 0.6599], ["C", "2a", 0.1093, 0.5734, 0.7429], ["C", "2a", 0.1274, 0.8373, 0.8906], ["C", "2a", 0.1571, 0.7508, 0.7285], ["C", "2a", 0.1651, 0.8823, 0.8011], ["C", "2a", 0.3398, 0.5726, 0.4153], ["C", "2a", 0.358, 0.1472, 0.2051], ["C", "2a", 0.3659, 0.1928, 0.1087], ["C", "2a", 0.377, 0.28, 0.2782], ["C", "2a", 0.3936, 0.3708, 0.0857], ["C", "2a", 0.4069, 0.4597, 0.2575], ["C", "2a", 0.4159, 0.5014, 0.1605], ["C", "2a", 0.4474, 0.5981, 0.3411], ["H", "2a", 0.0581, 0.3052, 0.683], ["H", "2a", 0.054, 0.6248, 0.9772], ["H", "2a", 0.1058, 0.5542, 0.422], ["H", "2a", 0.1326, 0.9386, 0.9481], ["H", "2a", 0.188, 0.7862, 0.659], ["H", "2a", 0.2001, 1.0196, 0.7878], ["H", "2a", 0.2828, 0.5022, 0.5916], ["H", "2a", 0.2898, 0.0168, 0.4932], ["H", "2a", 0.3166, 0.2089, 0.6141], ["H", "2a", 0.3365, 0.0084, 0.2232], ["H", "2a", 0.3516, 0.0902, 0.0508], ["H", "2a", 0.372, 0.2428, 0.3535], ["H", "2a", 0.401, 0.4086, 0.0112], ["H", "2a", 0.4136, 0.7333, 0.309], ["O", "2a", 0.0099, 0.0829, 0.5014], ["O", "2a", 0.1708, 0.5555, 0.3698], ["O", "2a", 0.2051, 0.9678, 0.4289], ["O", "2a", 0.2599, 0.4115, 0.6384], ["O", "2a", 0.371, 0.091, 0.6063], ["O", "2a", 0.4052, 0.5726, 0.5067], ["Cl", "2a", 0.0057, 0.3145, 0.8553], ["Cl", "2a", 0.4685, 0.72, 0.132]], "relaxed_in": "r²SCAN+rVV10", "starting_structure": "a measured one from the Crystallography Open Database"}, "values": {"refractive_index_at_long_wavelengths": 1.73, "electronic_permittivity": 2.98, "refractive_index_at_589_nm": 1.76, "refractive_index_at_589_nm_by_polarisation": {"nearly perpendicular to the bc plane": 1.58, "along b": 1.84, "at 5° from c": 1.85}, "birefringence_at_long_wavelengths": 0.237, "birefringence_at_589_nm": 0.265, "abbe_number": 28, "onset_of_direct_absorption_at_1_per_μm_eV": 4.96, "onset_above_band_gap_eV": 0.0, "onset_of_direct_absorption_at_10_per_μm_eV": 5.28, "direct_absorption_at_589_nm_per_μm": 0, "efficiency_of_an_ideal_solar_cell_0.5_μm_thick_by_direct_absorption_percent": 0.0}, "ground_state": {"method": "r²SCAN+rVV10", "program": "dft", "energy_above_hull_meV_per_atom": 232, "magnetic_order": "none"}, "notes_on_the_results": {"notes": ["Every transition is moved up by 0.83 eV, which makes the least direct gap 4.96 eV, as in HSE06. That is also its band gap.", "The transition across r²SCAN+rVV10's least direct gap, at the zone-boundary point k = (0, 0, 0.5), is weak: its Kane energy 2|p|²/m is 0.59 eV, as a mean over polarisations. The first transition at that point whose mean Kane energy is 1 eV or more lies 0.44 eV higher.", "Some polarisation reaches 1 per μm at 4.96 eV, and at 5.14 eV all of them do, a spread of 0.18 eV. The first polarisation lies at 17° from c and the last along b, 90° apart.", "Up to 12 eV, the mean ε₂, smoothed by 0.1 eV, has peaks of 5.5 at 5.8 eV and 1.5 at 8.0 eV."]}, "run_times": {"this_property": ["HSE06 single point with band energies (76 atoms, 12 k-points, bands at 6 k-points): 68 s on 32 vCPUs (Intel Xeon).", "r²SCAN+rVV10 single point with independent-particle optics (76 atoms, 24 k-points, 314 bands, k·p interpolation between the k-points): 56 s on 16 vCPUs (AMD EPYC).", "r²SCAN+rVV10 single point with independent-particle optics (76 atoms, 24 k-points, 1 k-point for the optics, 116 empty bands): 34 s on 16 vCPUs (AMD EPYC).", "Together these used 60 vCPU-minutes."]}}